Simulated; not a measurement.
{"material": "amorphous SiO₂/largely crystalline HfO₂ with an oxide layer of 75% Ca and 25% Sc", "family": "dipole layers between amorphous silica and largely crystalline hafnia", "design": {"dopant": "Ca", "codopant": "Sc", "share": 25}, "added_cations_1e14_per_cm2": {"Ca": 5.44, "Sc": 1.81}, "method": "Learned potentials made this structure. NEP89 quenched the two films, and PET-MAD relaxed them, and then, with every mass set to 25 u, melted the middle of the stack at 5000 K, held it at 3200 K for 4.5 ps, cooled it to 1400 K in 9 ps and then to 100 K, and relaxed it. r²SCAN at 500 eV (PAW, Γ point, dipole correction) then relaxed it for up to 12 steps, towards 0.12 eV/Å. Atoms tagged 0 stayed where the potentials put them, and those tagged 2 moved as one body. The undoped stacks' and crystalline oxides' values were calculated beforehand in the DFT code, with the same PAW files. A threshold shift is the vacuum step of a blank, which is the same stack with a layer of HfO₂, less this stack's.", "check_against_measurements": "This method missed its check: for six elements, differences between mean shifts were 0.32 V off, where 0.25 was allowed and predicting no change gives 0.44. That supports a large change's direction, and not its size. The other quantities are unchecked. No measured shift was compared for Ca. Measured with Sc alone, in other stacks: −0.05 V for a whole film of its oxide, with fixed charge taken out (Adachi et al., ECS Transactions 11(4), 157, 2007).", "limits": "There is no silicon channel, gate metal or fixed charge, and the layer was put at the interface by hand. The potentials have no explicit long-range electrostatics. PET-MAD's energies favour large dipoles more than r²SCAN's do, so it probably exaggerates differences between layers. The slab's free faces can set its gap. The melt's height is fixed by an assumed volume for each oxide, which the added thickness mostly repeats.", "note": "This is one small glass. Its step scatters from glass to glass by 0.6 to 1.2 V, depending on the layer, so only the mean of many is a prediction. A state's shares are as the DFT code divides it among the atoms, and another division would give other shares.", "zero_of_the_shifts": "The blank only adds HfO₂ to HfO₂, which should shift nothing, yet its vacuum step lies 0.26 ± 0.05 V from that of the stack with no layer, for an unknown cause. So the zero of these shifts is unsure by about that much, and those from the blank were mostly more negative than the measured ones.", "threshold_shift_of_all_cells_V": {"mean": -0.64, "standard_error": 0.078, "cells": 128, "mean_from_the_stack_with_no_layer": -0.376}, "r2SCAN": {"vacuum_step_hafnia_less_silica_eV": -1.726, "slab_gap_eV": 3.886, "highest_filled_state_shares": {"Si": 0.03, "O": 0.95, "Hf": 0.0, "Ca": 0.0, "Sc": 0.02}, "lowest_empty_state_shares": {"Si": 0.0, "O": 0.41, "Hf": 0.55, "Ca": 0.05, "Sc": 0.0}, "threshold_shift_V": 0.125, "largest_force_left_eV_per_angstrom": 0.487, "dopants": {"Ca": {"effective_coordination_number": 5.62, "oxygen_bond_angstrom": 2.357, "share_of_its_oxygens_on_Si": 0.44, "share_of_its_oxygens_on_Hf": 0.71}, "Sc": {"effective_coordination_number": 4.16, "oxygen_bond_angstrom": 2.033, "share_of_its_oxygens_on_Si": 0.8, "share_of_its_oxygens_on_Hf": 0.3}}, "Si_O_Si_bridges": 38, "oxygens_on_one_Si": 20, "O_O_bonds": 0}, "structure_from_the_learned_potentials": {"cell_angstrom": [10.5, 10.5, 29.0], "elements": "Si Si Si Si O Si O O O O O O O O Si O Si O O O O Si Si O Si O Si Si O Si O Si O O Si O O Si Si O Si O O O Si O Si O O O O O O O O Si O O O Si O O O O O O Si O O O Si O O O O Hf Hf Hf O O Hf O Hf O Hf O O Hf O O Hf Hf O O Hf Hf O O Hf Hf O O O O Hf O O Hf O Hf O O Hf O O O O O O O Hf O O O O Hf Hf O O O O O Hf Hf O O O O O O O O Hf Hf O O O Ca O Sc Sc Ca O Ca O O Ca O Ca O Ca", "tags": "10110101010010101001100110010000001010010001110011011111001011010101111012222222211112211112212111111122111221212121221211121121221112221212222211111111111111111", "positions_angstrom": [[6.253, 2.033, 13.74], [0.029, 0.477, 6.474], [8.426, 4.332, 13.548], [1.316, 1.094, 10.119], [0.359, 4.674, 5.834], [9.369, 2.582, 11.216], [9.82, 3.483, 7.856], [2.044, 0.87, 11.524], [0.684, 6.24, 8.044], [7.108, 1.275, 14.93], [0.181, 1.954, 5.822], [3.672, 9.9, 8.126], [0.305, 7.385, 10.313], [10.15, 7.222, 5.845], [4.753, 3.792, 9.759], [7.643, 7.976, 5.923], [10.428, 6.035, 9.438], [6.54, 6.491, 7.721], [8.519, 3.264, 5.554], [8.819, 1.279, 11.93], [1.154, 8.363, 12.58], [5.299, 6.483, 8.733], [2.772, 0.63, 7.524], [5.568, 2.597, 10.431], [1.145, 8.093, 14.24], [7.267, 3.893, 7.776], [9.726, 9.904, 8.994], [2.054, 4.76, 11.238], [4.418, 3.445, 8.225], [9.18, 8.419, 6.35], [9.658, 9.838, 5.674], [4.358, 3.107, 6.654], [4.987, 6.878, 5.642], [2.139, 1.494, 8.752], [5.553, 5.784, 16.493], [1.559, 10.446, 6.682], [0.426, 6.675, 14.76], [0.732, 6.16, 6.414], [6.57, 6.749, 6.133], [5.121, 7.947, 9.392], [3.713, 6.039, 6.305], [9.44, 8.628, 7.969], [3.912, 6.239, 7.909], [7.078, 3.45, 13.514], [4.153, 9.244, 9.589], [7.721, 9.218, 15.921], [8.556, 4.02, 8.731], [9.779, 0.637, 7.918], [8.385, 5.912, 13.688], [5.185, 9.939, 15.7], [2.232, 6.563, 5.912], [0.251, 2.285, 10.442], [5.448, 5.278, 9.812], [2.655, 7.783, 14.731], [8.335, 3.138, 10.079], [6.703, 10.469, 15.863], [7.074, 5.351, 5.483], [8.817, 5.601, 9.054], [9.514, 3.739, 12.423], [9.993, 3.36, 6.245], [0.705, 4.86, 10.287], [5.001, 10.355, 10.39], [3.708, 4.437, 5.957], [0.532, 10.132, 9.93], [3.584, 1.677, 6.566], [1.809, 4.067, 12.671], [7.146, 3.866, 6.151], [3.302, 3.907, 10.582], [2.797, 8.686, 10.395], [8.354, 10.149, 9.84], [1.709, 7.733, 11.13], [5.812, 2.971, 5.921], [4.742, 2.354, 14.185], [0.776, 6.626, 23.464], [7.779, 6.626, 23.457], [4.279, 0.007, 21.987], [6.028, 2.671, 23.087], [7.778, 0.009, 21.988], [6.028, 4.142, 21.695], [9.53, 6.67, 21.502], [9.527, 2.671, 23.094], [9.273, 3.994, 14.957], [2.449, 5.944, 15.528], [7.299, 2.571, 18.983], [0.663, 0.442, 16.346], [6.029, 6.67, 21.502], [9.529, 4.142, 21.703], [4.16, 9.281, 17.303], [9.514, 4.907, 17.418], [4.485, 5.444, 19.876], [8.089, 9.177, 17.94], [7.779, 5.257, 21.984], [7.774, 3.819, 23.515], [0.666, 6.013, 19.704], [0.778, 5.259, 21.99], [9.045, 6.115, 15.714], [4.659, 2.605, 19.624], [7.966, 7.804, 19.385], [0.722, 3.629, 17.693], [2.899, 1.666, 19.246], [4.338, 5.258, 15.506], [5.917, 9.395, 18.409], [2.525, 1.422, 21.505], [2.527, 9.395, 21.703], [9.655, 1.296, 19.286], [0.919, 0.381, 19.825], [5.055, 7.164, 17.159], [0.776, 0.009, 21.99], [6.03, 1.419, 21.504], [6.01, 4.04, 19.398], [2.524, 6.673, 21.506], [2.519, 3.907, 18.638], [4.278, 5.258, 21.986], [4.3, 0.984, 17.707], [4.28, 6.624, 23.46], [7.919, 0.113, 19.76], [9.527, 9.393, 21.698], [4.279, 3.816, 23.513], [4.123, 0.111, 19.945], [6.029, 9.391, 21.698], [5.961, 0.892, 19.136], [9.875, 2.001, 17.203], [7.669, 5.195, 19.829], [0.778, 1.376, 23.465], [0.091, 3.032, 19.454], [9.204, 6.258, 19.083], [2.528, 2.671, 23.09], [1.861, 1.83, 17.366], [7.777, 9.068, 23.515], [0.775, 9.069, 23.516], [3.273, 7.919, 18.907], [9.297, 7.434, 17.315], [2.644, 5.993, 19.197], [2.527, 7.921, 23.091], [4.279, 9.066, 23.514], [0.778, 3.819, 23.517], [0.719, 1.482, 14.569], [7.778, 1.376, 23.464], [1.908, 6.207, 17.33], [4.277, 1.374, 23.459], [2.528, 4.144, 21.701], [9.527, 1.422, 21.508], [6.028, 7.92, 23.087], [9.527, 7.92, 23.088], [2.467, 6.33, 11.458], [6.186, 1.025, 12.502], [5.669, 4.417, 17.46], [1.194, 8.834, 18.87], [9.91, 10.093, 17.88], [0.624, 3.359, 14.068], [6.869, 0.793, 10.652], [4.036, 1.672, 11.925], [2.171, 9.74, 17.063], [0.149, 0.077, 12.765], [1.646, 4.052, 15.651], [7.097, 0.716, 17.295], [5.62, 7.548, 19.561], [0.414, 9.404, 14.823], [3.805, 2.8, 16.173], [7.098, 5.873, 16.017], [7.895, 2.918, 16.693]]}, "structure_after_r2SCAN": {"cell_angstrom": [10.5, 10.5, 29.0], "elements": "Si Si Si Si O Si O O O O O O O O Si O Si O O O O Si Si O Si O Si Si O Si O Si O O Si O O Si Si O Si O O O Si O Si O O O O O O O O Si O O O Si O O O O O O Si O O O Si O O O O Hf Hf Hf O O Hf O Hf O Hf O O Hf O O Hf Hf O O Hf Hf O O Hf Hf O O O O Hf O O Hf O Hf O O Hf O O O O O O O Hf O O O O Hf Hf O O O O O Hf Hf O O O O O O O O Hf Hf O O O Ca O Sc Sc Ca O Ca O O Ca O Ca O Ca", "tags": "10110101010010101001100110010000001010010001110011011111001011010101111012222222211112211112212111111122111221212121221211121121221112221212222211111111111111111", "positions_angstrom": [[6.415, 1.897, 13.654], [0.029, 0.477, 6.474], [8.528, 4.274, 13.47], [1.33, 1.1, 10.112], [0.359, 4.674, 5.834], [9.413, 2.554, 11.161], [9.82, 3.483, 7.856], [2.055, 0.899, 11.518], [0.684, 6.24, 8.044], [7.327, 1.068, 14.748], [0.181, 1.954, 5.822], [3.672, 9.9, 8.126], [0.303, 7.416, 10.246], [10.15, 7.222, 5.845], [4.752, 3.797, 9.757], [7.643, 7.976, 5.923], [10.424, 6.035, 9.43], [6.54, 6.491, 7.721], [8.519, 3.264, 5.554], [8.887, 1.253, 11.881], [1.194, 8.352, 12.439], [5.299, 6.483, 8.733], [2.772, 0.63, 7.524], [5.576, 2.608, 10.428], [1.342, 8.012, 14.058], [7.267, 3.893, 7.776], [9.726, 9.904, 8.994], [2.108, 4.832, 11.185], [4.418, 3.445, 8.225], [9.18, 8.419, 6.35], [9.658, 9.838, 5.674], [4.358, 3.107, 6.654], [4.987, 6.878, 5.642], [2.139, 1.494, 8.752], [5.844, 5.531, 16.368], [1.559, 10.446, 6.682], [0.587, 6.633, 14.587], [0.732, 6.16, 6.414], [6.57, 6.749, 6.133], [5.134, 7.951, 9.385], [3.713, 6.039, 6.305], [9.44, 8.628, 7.969], [3.912, 6.239, 7.909], [7.211, 3.344, 13.479], [4.181, 9.255, 9.557], [8.105, 9.001, 15.702], [8.556, 4.02, 8.731], [9.779, 0.637, 7.918], [8.514, 5.849, 13.62], [5.535, 9.621, 15.596], [2.232, 6.563, 5.912], [0.281, 2.306, 10.366], [5.453, 5.279, 9.81], [2.873, 7.603, 14.355], [8.336, 3.105, 10.058], [7.028, 10.218, 15.67], [7.074, 5.351, 5.483], [8.817, 5.601, 9.054], [9.606, 3.716, 12.335], [9.993, 3.36, 6.245], [0.714, 4.884, 10.298], [5.019, 10.372, 10.346], [3.708, 4.437, 5.957], [0.523, 10.147, 9.941], [3.584, 1.677, 6.566], [1.929, 4.303, 12.695], [7.146, 3.866, 6.151], [3.292, 3.906, 10.548], [2.798, 8.766, 10.319], [8.349, 10.125, 9.814], [1.739, 7.759, 10.994], [5.812, 2.971, 5.921], [4.906, 2.198, 14.098], [1.25, 6.252, 23.155], [8.254, 6.252, 23.148], [4.754, -0.367, 21.678], [6.503, 2.298, 22.778], [8.253, -0.365, 21.679], [6.503, 3.768, 21.385], [10.005, 6.297, 21.192], [10.002, 2.297, 22.785], [9.416, 3.924, 14.851], [2.729, 5.827, 15.238], [7.641, 2.348, 18.774], [1.064, 0.459, 16.1], [6.504, 6.296, 21.192], [10.004, 3.768, 21.394], [4.478, 9.291, 17.293], [9.883, 4.764, 17.276], [4.918, 5.228, 19.611], [8.504, 8.998, 17.73], [8.254, 4.883, 21.675], [8.249, 3.445, 23.205], [1.158, 5.415, 19.321], [1.253, 4.885, 21.681], [9.319, 6.016, 15.591], [4.984, 2.408, 19.448], [8.377, 7.592, 19.183], [1.2, 3.609, 17.617], [3.24, 1.419, 19.06], [4.643, 5.165, 15.292], [6.392, 9.178, 18.197], [3.0, 1.048, 21.195], [3.002, 9.021, 21.394], [10.27, 0.989, 19.063], [1.355, -0.134, 19.53], [5.218, 6.646, 17.353], [1.251, -0.365, 21.681], [6.505, 1.045, 21.195], [6.365, 3.814, 19.092], [2.999, 6.299, 21.197], [3.14, 4.039, 17.965], [4.753, 4.884, 21.676], [4.738, 0.853, 17.494], [4.755, 6.25, 23.151], [8.435, -0.125, 19.476], [10.002, 9.02, 21.389], [4.754, 3.443, 23.203], [4.543, -0.194, 19.605], [6.504, 9.017, 21.388], [6.407, 0.688, 18.916], [10.317, 1.985, 17.182], [8.104, 4.912, 19.537], [1.252, 1.003, 23.156], [1.217, 2.479, 19.324], [9.626, 6.045, 18.921], [3.003, 2.297, 22.781], [2.319, 1.765, 17.086], [8.252, 8.694, 23.206], [1.25, 8.695, 23.206], [3.554, 7.929, 18.718], [9.822, 7.316, 17.201], [3.181, 5.94, 18.813], [3.002, 7.548, 22.782], [4.754, 8.692, 23.205], [1.253, 3.445, 23.208], [0.831, 1.464, 14.374], [8.253, 1.002, 23.154], [2.252, 6.395, 17.0], [4.752, 1.001, 23.15], [3.003, 3.77, 21.392], [10.002, 1.048, 21.198], [6.503, 7.546, 22.778], [10.002, 7.546, 22.778], [2.559, 6.39, 11.248], [6.307, 0.926, 12.394], [6.095, 4.02, 17.091], [1.402, 8.404, 18.024], [10.299, 10.01, 17.515], [0.75, 3.352, 13.944], [6.901, 0.795, 10.546], [4.134, 1.522, 11.885], [2.581, 9.71, 16.718], [0.168, -0.003, 12.684], [1.761, 4.02, 15.535], [7.508, 0.494, 17.07], [6.081, 7.366, 19.367], [0.729, 9.347, 14.717], [4.186, 2.788, 16.132], [7.381, 5.908, 16.013], [8.268, 2.665, 16.535]]}, "run_times": ["melt and quench of 2 cells with the learned potential PET-MAD, 64 runs (161 atoms): 2,062 to 7,058 s each on 4 vCPUs (AMD EPYC, Intel Xeon).", "r²SCAN relaxation, 128 runs (161 atoms): 92 to 856 s each on 16 vCPUs (AMD EPYC, Intel Xeon).", "HSE06 single point, 4 runs (161 atoms): 427 to 442 s each on 16 vCPUs (AMD EPYC)."]}